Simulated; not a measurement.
{"formula": "Pa2Pu3ZrN6", "space_group": "C2/m", "property": "magnetic ground state among collinear orders", "method": {"name": "r²SCAN", "program": "dft", "known_error": "On compounds of Ce, Yb and the actinides in our tests, it told rightly whether a magnet has a net moment or is an antiferromagnet in 29 of 41, and gave moments to 30 of 43 that have no magnetic order."}, "notes": ["The moments are spins alone, and a site's is that within a sphere whose radius is about 0.4 of its atom's shortest bond.", "A label such as Pu1 counts that element's sites, in the structure's order.", "The values with spin–orbit coupling rest on a further run, with no atom moved and the spins started along c. All the others leave it out. A small change in an actinide's spin doesn't show that the coupling matters little.", "Few compounds of Pa have been made, so a missing competing phase is likelier than usual.", "A partly filled 5f shell has several states in r²SCAN, and a calculation can end in one that is up to 0.1 eV per atom above the lowest, with another gap and another ranking of the magnetic orders. In our tests, r²SCAN's volumes for metals with moments on plutonium ran from 6% too small to 10% too large.", "The moments on plutonium are the spins alone, without the orbital moment, which opposes the spin and is usually as large or larger. The real moments on plutonium, and their order, may be quite different, and in many such metals they vanish. With five 5f electrons plutonium's real moment is about 1 μB at most, and with six it is zero, so a larger spin here doesn't mean a larger real moment.", "DFT can miss strong correlation in the 5f bands of protactinium and plutonium, so the real states at the Fermi level may be quite different.", "r²SCAN can give a metal moments that are too large, or that the real one lacks, and can choose the wrong order."], "caution": "Some of these results are doubtful; see the notes after them.", "structure": {"cell": {"a": 5.973, "b": 10.343, "c": 6.066, "beta": 109.11}, "sites": [["Pa", "4g", 0, 0.1666, 0], ["Pu", "2c", 0, 0, 0.5], ["Pu", "4h", 0, 0.335, 0.5], ["Zr", "2b", 0, 0.5, 0], ["N", "4i", 0.247, 0, 0.2225], ["N", "8j", 0.2368, 0.3362, 0.2199]], "relaxed_in": "r²SCAN", "starting_structure": "a calculated one from the Alexandria database"}, "values": {"magnetic_order": "ferromagnetic", "kind_of_order_is_decided_in_this_method": false, "net_moment_μB_per_formula_unit": 15.69, "magnetisation_T": 1.03, "site_moments_μB": {"Pa": 0.08, "Pu1": 4.47, "Pu2": 4.44, "Zr": -0.05, "N1": -0.08, "N2": -0.08}, "spin_polarisation_at_fermi_level_percent": -49, "with_spin_orbit": {"sizes_of_spin_moments_μB": {"Pu": 4.24}, "net_spin_moment_μB_per_formula_unit": 15.18}, "without_it_on_the_same_k_points": {"sizes_of_spin_moments_μB": {"Pu": 4.45}, "net_spin_moment_μB_per_formula_unit": 15.72}, "list_of_orders": [{"order": "parallel spins", "energy_meV_per_magnetic_atom": 0}, {"order": "spins opposed in none of the Pu2–Pu2 pairs at 3.41 Å, none of the Pu1–Pu2 pairs at 3.46 Å, half at 6.06 Å and half of the Pu1–Pu1 pairs at 6.07 Å", "energy_meV_per_magnetic_atom": 4.3}, {"order": "spins opposed in none of the Pu2–Pu2 pairs at 3.41 Å, none of the Pu1–Pu2 pairs at 3.46 Å, all at 6.06 Å and all of the Pu1–Pu1 pairs at 6.07 Å", "energy_meV_per_magnetic_atom": 17.9}, {"order": "spins opposed in all of the Pu2–Pu2 pairs at 3.41 Å, none of the Pu1–Pu2 pairs at 3.46 Å, half at 6.06 Å and all of the Pu1–Pu1 pairs at 6.07 Å", "energy_meV_per_magnetic_atom": 67}]}, "ground_state": {"method": "r²SCAN", "program": "dft", "energy_above_hull_meV_per_atom": 2}, "notes_on_the_results": {"notes": ["By their coarse meshes of k-points, the list's energies can be several meV off.", "The polarisation is averaged over about 0.1 eV, and is negative since it favours the minority spin.", "The magnetic order is undecided, since the lowest states are too close to rank with confidence. One of them has opposed spins and no net moment, and the values are for another.", "This is the lowest state found from 14 collinear starts. The list's distances and energies, per Pu, are from rougher runs with fewer k-points, on the structure relaxed from parallel spins. With the two compared states relaxed and with the full k-points, the best other state lies 0.2 meV per Pu higher. The best other state turns over less often than the simplest orders do, as with two layers up and two down, or unevenly, as with one spin in four. Against parallel spins, the lowest of the simplest lies at +14.1 meV per Pu with the full k-points. The list leaves out further states, from +39 up.", "Spin–orbit coupling takes the ground state's density of states at the Fermi level from 0.32 to 0.44 per eV per atom."]}}